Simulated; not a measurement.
{"series": "Wet etching by Cl₂, as an oxidant, with 3 further water molecules: M(OH)₂ with two M′H₃ groups, one of which leaves", "what_changes": "the elements M and M′", "about": "These values are gathered from the members' own records, and the series may have further members that aren't given here. A pair of members is compared in the methods that have both. The methods disagree on it if two put it in opposite orders, each by more than any stated margin, and it's otherwise too close to tell if one is within that margin. Signs are counted likewise. A percentage is null where the mean size is within the margin. Agreement between methods doesn't show that they're right.", "quantities": [{"quantity": "the free-energy barrier at 25 °C, in kJ/mol, as the largest rise from the separate reactants, their complex or an intermediate", "methods_and_checks": ["Each cluster is a free molecule, whose name gives the bond that breaks after a dash, or as atoms 1 and 2 of its SMILES, and one step's rate isn't a film's etch rate. The functionals' values are def2-TZVPD single points by PySCF 2.15.1, in SMD water unless another continuum is named, on B3LYP-D4's structures, which a learned potential proposed, and with B3LYP-D4's vibrations. Any CCSD(T) is Psi4 1.11's DLPNO, with MP2's correction to the basis limit and ωB97M-V's solvation. The separate reactants are the cluster alone, and the etchant with its waters, each at 1 mol/L but for water, which is pure. Every method's barrier is along the path whose top is the lowest found by ωB97M-V, though it may start from a minimum beside that path, and every method's highest free energy is on that same path, which needn't be the lowest by the other methods. These calculations missed their check against measurements. ωB97M-V's barriers are 13 kJ/mol (17%) off on average for molecules in water, and order 49 of 53 clearly different pairs rightly, but its differences are about as far off as the measured ones are large. Against films' etch rates it's 27 kJ/mol (30%) off for Si, Ge and their compounds, and 44 (54%) too low for metals' oxides. It orders only 24 of 35 clear pairs of films rightly, and wrongly makes nitride faster than silica in dilute HF, and Ge slower than Si in H₂O₂.", "The products' complex is the lowest oxidised form that was found, which may lie further steps beyond the last saddle."], "members": [{"member": "Si(SiH₃)(OH)₂–SiH₃", "note": "Oxidation in one step.", "ωB97M-V": 68.9, "PBE0-D3(BJ)": 48.0, "r²SCAN-D4": 36.6, "LC-ωPBE-D3(BJ)": 79.5, "CCSD(T)": 70.3, "ωB97M-V in C-PCM": 72.0}, {"member": "Si(GeH₃)(OH)₂–GeH₃", "note": "Oxidation in one step.", "ωB97M-V": 78.0, "PBE0-D3(BJ)": 54.2, "r²SCAN-D4": 41.1, "LC-ωPBE-D3(BJ)": 90.6, "ωB97M-V in C-PCM": 85.6}, {"member": "Ge(SiH₃)(OH)₂–SiH₃", "note": "Oxidation in one step.", "ωB97M-V": 81.1, "PBE0-D3(BJ)": 55.4, "r²SCAN-D4": 42.9, "LC-ωPBE-D3(BJ)": 92.4, "ωB97M-V in C-PCM": 81.5}, {"member": "Ge(GeH₃)(OH)₂–GeH₃", "note": "Oxidation in one step.", "ωB97M-V": 86.0, "PBE0-D3(BJ)": 59.2, "r²SCAN-D4": 46.1, "LC-ωPBE-D3(BJ)": 100.7, "ωB97M-V in C-PCM": 94.7}], "agreement": {"margin": 4.0, "all methods": {"on_each_member's_sign": {"agree": 4, "disagree": 0}, "on_each_pair's_order": {"agree": 4, "disagree": 0, "too_close_to_tell": 2}}, "PBE0-D3(BJ) against ωB97M-V": {"on_each_member's_sign": {"agree": 4, "disagree": 0}, "on_each_pair's_order": {"agree": 4, "disagree": 0, "too_close_to_tell": 2}, "mean_difference": -24.3, "mean_absolute_difference_as_percent_of_the_mean_size": 31.0, "mean_absolute_difference_in_changes_between_members_as_percent_of_their_mean_size": 36.0}, "r²SCAN-D4 against ωB97M-V": {"on_each_member's_sign": {"agree": 4, "disagree": 0}, "on_each_pair's_order": {"agree": 4, "disagree": 0, "too_close_to_tell": 2}, "mean_difference": -36.8, "mean_absolute_difference_as_percent_of_the_mean_size": 46.9, "mean_absolute_difference_in_changes_between_members_as_percent_of_their_mean_size": 44.3}, "LC-ωPBE-D3(BJ) against ωB97M-V": {"on_each_member's_sign": {"agree": 4, "disagree": 0}, "on_each_pair's_order": {"agree": 5, "disagree": 0, "too_close_to_tell": 1}, "mean_difference": 12.3, "mean_absolute_difference_as_percent_of_the_mean_size": 15.7, "mean_absolute_difference_in_changes_between_members_as_percent_of_their_mean_size": 25.0}, "ωB97M-V in C-PCM against ωB97M-V": {"on_each_member's_sign": {"agree": 4, "disagree": 0}, "on_each_pair's_order": {"agree": 5, "disagree": 0, "too_close_to_tell": 1}, "mean_difference": 4.95, "mean_absolute_difference_as_percent_of_the_mean_size": 6.3, "mean_absolute_difference_in_changes_between_members_as_percent_of_their_mean_size": 54.0}}}, {"quantity": "the path's highest free energy above the separate reactants at 25 °C, in kJ/mol", "methods_and_checks": ["Each cluster is a free molecule, whose name gives the bond that breaks after a dash, or as atoms 1 and 2 of its SMILES, and one step's rate isn't a film's etch rate. The functionals' values are def2-TZVPD single points by PySCF 2.15.1, in SMD water unless another continuum is named, on B3LYP-D4's structures, which a learned potential proposed, and with B3LYP-D4's vibrations. Any CCSD(T) is Psi4 1.11's DLPNO, with MP2's correction to the basis limit and ωB97M-V's solvation. The separate reactants are the cluster alone, and the etchant with its waters, each at 1 mol/L but for water, which is pure. Every method's barrier is along the path whose top is the lowest found by ωB97M-V, though it may start from a minimum beside that path, and every method's highest free energy is on that same path, which needn't be the lowest by the other methods. These calculations missed their check against measurements. ωB97M-V's barriers are 13 kJ/mol (17%) off on average for molecules in water, and order 49 of 53 clearly different pairs rightly, but its differences are about as far off as the measured ones are large. Against films' etch rates it's 27 kJ/mol (30%) off for Si, Ge and their compounds, and 44 (54%) too low for metals' oxides. It orders only 24 of 35 clear pairs of films rightly, and wrongly makes nitride faster than silica in dilute HF, and Ge slower than Si in H₂O₂.", "The products' complex is the lowest oxidised form that was found, which may lie further steps beyond the last saddle."], "members": [{"member": "Si(SiH₃)(OH)₂–SiH₃", "ωB97M-V": 68.9, "PBE0-D3(BJ)": 48.0, "r²SCAN-D4": 36.6, "LC-ωPBE-D3(BJ)": 79.5, "CCSD(T)": 70.3, "ωB97M-V in C-PCM": 72.0}, {"member": "Si(GeH₃)(OH)₂–GeH₃", "ωB97M-V": 78.0, "PBE0-D3(BJ)": 54.2, "r²SCAN-D4": 41.1, "LC-ωPBE-D3(BJ)": 90.6, "ωB97M-V in C-PCM": 85.6}, {"member": "Ge(SiH₃)(OH)₂–SiH₃", "ωB97M-V": 81.1, "PBE0-D3(BJ)": 55.4, "r²SCAN-D4": 42.9, "LC-ωPBE-D3(BJ)": 92.4, "ωB97M-V in C-PCM": 81.5}, {"member": "Ge(GeH₃)(OH)₂–GeH₃", "ωB97M-V": 86.0, "PBE0-D3(BJ)": 59.2, "r²SCAN-D4": 46.1, "LC-ωPBE-D3(BJ)": 100.7, "ωB97M-V in C-PCM": 94.7}], "agreement": {"margin": 4.0, "all methods": {"on_each_member's_sign": {"agree": 4, "disagree": 0}, "on_each_pair's_order": {"agree": 4, "disagree": 0, "too_close_to_tell": 2}}, "PBE0-D3(BJ) against ωB97M-V": {"on_each_member's_sign": {"agree": 4, "disagree": 0}, "on_each_pair's_order": {"agree": 4, "disagree": 0, "too_close_to_tell": 2}, "mean_difference": -24.3, "mean_absolute_difference_as_percent_of_the_mean_size": 31.0, "mean_absolute_difference_in_changes_between_members_as_percent_of_their_mean_size": 36.0}, "r²SCAN-D4 against ωB97M-V": {"on_each_member's_sign": {"agree": 4, "disagree": 0}, "on_each_pair's_order": {"agree": 4, "disagree": 0, "too_close_to_tell": 2}, "mean_difference": -36.8, "mean_absolute_difference_as_percent_of_the_mean_size": 46.9, "mean_absolute_difference_in_changes_between_members_as_percent_of_their_mean_size": 44.3}, "LC-ωPBE-D3(BJ) against ωB97M-V": {"on_each_member's_sign": {"agree": 4, "disagree": 0}, "on_each_pair's_order": {"agree": 5, "disagree": 0, "too_close_to_tell": 1}, "mean_difference": 12.3, "mean_absolute_difference_as_percent_of_the_mean_size": 15.7, "mean_absolute_difference_in_changes_between_members_as_percent_of_their_mean_size": 25.0}, "ωB97M-V in C-PCM against ωB97M-V": {"on_each_member's_sign": {"agree": 4, "disagree": 0}, "on_each_pair's_order": {"agree": 5, "disagree": 0, "too_close_to_tell": 1}, "mean_difference": 4.95, "mean_absolute_difference_as_percent_of_the_mean_size": 6.3, "mean_absolute_difference_in_changes_between_members_as_percent_of_their_mean_size": 54.0}}}, {"quantity": "the free energy of the whole reaction with the neutral reagent, between separate molecules with no explicit water at 25 °C, in kJ/mol", "methods_and_checks": ["Each cluster is a free molecule, whose name gives the bond that breaks after a dash, or as atoms 1 and 2 of its SMILES, and one step's rate isn't a film's etch rate. The functionals' values are def2-TZVPD single points by PySCF 2.15.1, in SMD water unless another continuum is named, on B3LYP-D4's structures, which a learned potential proposed, and with B3LYP-D4's vibrations. Any CCSD(T) is Psi4 1.11's DLPNO, with MP2's correction to the basis limit and ωB97M-V's solvation. The separate reactants are the cluster alone, and the etchant with its waters, each at 1 mol/L but for water, which is pure.", "Against eight measured equilibria, ωB97M-V's net reactions are 28 kJ/mol (109%) too favourable for the four in which HF replaces a borate's OH, and 6 (47%) off on average for the rest."], "members": [{"member": "Si(SiH₃)(OH)₂–SiH₃", "ωB97M-V": -395.7, "PBE0-D3(BJ)": -378.1, "r²SCAN-D4": -390.3, "LC-ωPBE-D3(BJ)": -391.1, "CCSD(T)": -393.2, "ωB97M-V in C-PCM": -393.9}, {"member": "Si(GeH₃)(OH)₂–GeH₃", "ωB97M-V": -364.3, "PBE0-D3(BJ)": -352.4, "r²SCAN-D4": -361.8, "LC-ωPBE-D3(BJ)": -362.2, "CCSD(T)": -359.1, "ωB97M-V in C-PCM": -356.4}, {"member": "Ge(SiH₃)(OH)₂–SiH₃", "ωB97M-V": -351.1, "PBE0-D3(BJ)": -340.0, "r²SCAN-D4": -351.2, "LC-ωPBE-D3(BJ)": -348.8, "CCSD(T)": -348.5, "ωB97M-V in C-PCM": -348.4}, {"member": "Ge(GeH₃)(OH)₂–GeH₃", "ωB97M-V": -321.3, "PBE0-D3(BJ)": -313.7, "r²SCAN-D4": -322.3, "LC-ωPBE-D3(BJ)": -320.5, "CCSD(T)": -315.8, "ωB97M-V in C-PCM": -313.2}], "agreement": {"margin": 4.0, "all methods": {"on_each_member's_sign": {"agree": 4, "disagree": 0}, "on_each_pair's_order": {"agree": 6, "disagree": 0}}, "PBE0-D3(BJ) against ωB97M-V": {"on_each_member's_sign": {"agree": 4, "disagree": 0}, "on_each_pair's_order": {"agree": 6, "disagree": 0}, "mean_difference": 12.1, "mean_absolute_difference_as_percent_of_the_mean_size": 3.4, "mean_absolute_difference_in_changes_between_members_as_percent_of_their_mean_size": 13.0}, "r²SCAN-D4 against ωB97M-V": {"on_each_member's_sign": {"agree": 4, "disagree": 0}, "on_each_pair's_order": {"agree": 6, "disagree": 0}, "mean_difference": 1.7, "mean_absolute_difference_as_percent_of_the_mean_size": 0.6, "mean_absolute_difference_in_changes_between_members_as_percent_of_their_mean_size": 9.2}, "LC-ωPBE-D3(BJ) against ωB97M-V": {"on_each_member's_sign": {"agree": 4, "disagree": 0}, "on_each_pair's_order": {"agree": 6, "disagree": 0}, "mean_difference": 2.45, "mean_absolute_difference_as_percent_of_the_mean_size": 0.7, "mean_absolute_difference_in_changes_between_members_as_percent_of_their_mean_size": 4.9}, "CCSD(T) against ωB97M-V": {"on_each_member's_sign": {"agree": 4, "disagree": 0}, "on_each_pair's_order": {"agree": 6, "disagree": 0}, "mean_difference": 3.95, "mean_absolute_difference_as_percent_of_the_mean_size": 1.1, "mean_absolute_difference_in_changes_between_members_as_percent_of_their_mean_size": 4.9}, "ωB97M-V in C-PCM against ωB97M-V": {"on_each_member's_sign": {"agree": 4, "disagree": 0}, "on_each_pair's_order": {"agree": 6, "disagree": 0}, "mean_difference": 5.13, "mean_absolute_difference_as_percent_of_the_mean_size": 1.4, "mean_absolute_difference_in_changes_between_members_as_percent_of_their_mean_size": 10.2}}}]}